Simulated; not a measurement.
{"material": "amorphous Al₄₀Si₃₀Y₃₀ oxynitride with 12% N", "nominal_atomic_percent": {"Al": 15.65, "N": 7.31, "O": 53.58, "Si": 11.73, "Y": 11.73}, "how_its_cells_were_made": "The learned potential PET-MAD-S 1.6 cooled 6 melts of about 100 atoms (starting temperature 3700 to 4200 K) at 81 to 93 K/ps, with its pressure corrected to DFT's, to 45% of their starting temperature, and then to 300 K in a few ps. VASP, in r²SCAN+rVV10 without spin, then relaxed each glass's atoms and volume at 0 K. Springs kept the hot anions from pairing. So fast a quench leaves more disorder than a real glass has, and the composition may really crystallise or unmix.", "cell": "Number 2 of 6. One cell's values scatter about the glass's.", "atoms_in_the_cell": {"Al": 16, "N": 8, "O": 54, "Si": 12, "Y": 12}, "structure": {"method": "A learned potential's quench, last relaxed in r²SCAN+rVV10 by our DFT code.", "cubic_cell_side_angstrom": 10.84, "positions_angstrom": {"Al": [[4.74, 2.98, 4.63], [6.2, 0.58, 4.0], [5.11, 5.51, 5.15], [3.69, 0.13, 5.0], [6.83, 3.94, 8.27], [2.46, 4.13, 5.04], [5.61, 3.16, 0.06], [0.13, 5.7, 3.35], [2.57, 2.75, 9.86], [7.54, 10.36, 6.52], [6.51, 3.44, 2.57], [9.97, 9.79, 8.42], [1.31, 7.04, 0.86], [5.98, 8.57, 4.63], [9.12, 1.29, 4.42], [3.89, 3.69, 7.69]], "N": [[2.91, 6.78, 10.8], [1.65, 6.65, 2.61], [10.36, 4.48, 1.98], [3.98, 4.32, 6.03], [10.03, 10.57, 10.36], [8.44, 3.17, 8.56], [10.23, 2.25, 0.55], [9.96, 8.14, 9.43]], "O": [[5.01, 10.09, 4.32], [3.99, 9.79, 8.71], [8.79, 8.9, 1.16], [6.13, 9.42, 0.35], [0.23, 6.02, 10.69], [9.14, 6.83, 5.97], [7.2, 0.88, 7.6], [4.14, 2.21, 10.58], [2.5, 8.11, 5.06], [4.82, 1.45, 5.55], [7.72, 4.86, 2.49], [0.01, 0.87, 4.96], [9.81, 4.57, 4.41], [1.36, 6.74, 8.46], [6.47, 7.17, 9.18], [5.52, 2.01, 3.23], [5.07, 3.96, 1.53], [1.91, 3.34, 0.74], [5.73, 6.58, 0.75], [0.5, 8.6, 1.0], [5.93, 4.24, 4.22], [6.74, 10.71, 2.47], [1.42, 5.56, 4.82], [3.82, 6.96, 8.28], [10.44, 8.91, 4.69], [7.1, 5.16, 7.07], [5.42, 2.96, 8.16], [2.96, 10.71, 6.51], [6.27, 4.58, 9.89], [9.55, 0.34, 2.88], [7.78, 8.34, 4.3], [9.64, 6.91, 3.31], [7.67, 0.37, 4.96], [0.81, 9.77, 7.83], [3.22, 3.26, 3.68], [1.23, 1.57, 9.59], [4.14, 10.43, 1.75], [5.79, 7.03, 5.48], [3.87, 6.12, 3.93], [1.5, 2.75, 5.63], [9.92, 5.45, 8.5], [8.18, 6.06, 0.1], [8.38, 2.61, 3.31], [2.37, 0.63, 3.92], [7.04, 2.52, 0.86], [9.82, 0.79, 7.86], [8.65, 9.3, 7.31], [8.91, 2.39, 6.04], [2.94, 4.52, 9.07], [1.37, 0.49, 1.17], [3.0, 2.22, 8.07], [0.84, 2.46, 2.98], [6.16, 9.33, 6.4], [5.71, 8.31, 2.75]], "Si": [[9.05, 4.09, 3.05], [6.69, 6.12, 10.37], [1.21, 1.76, 4.37], [5.59, 9.72, 1.84], [0.32, 0.93, 10.81], [9.3, 7.81, 4.68], [2.76, 6.19, 9.21], [10.71, 6.68, 9.21], [8.59, 1.82, 7.58], [10.0, 8.96, 0.08], [0.45, 3.13, 1.53], [2.39, 6.82, 4.14]], "Y": [[4.68, 8.32, 10.03], [4.79, 0.73, 7.8], [3.3, 1.6, 1.86], [3.93, 5.73, 1.75], [8.36, 0.63, 1.12], [9.18, 4.65, 6.55], [7.28, 7.44, 7.15], [1.16, 1.0, 7.37], [9.35, 4.25, 10.42], [0.4, 9.91, 2.97], [2.55, 8.65, 7.27], [7.69, 7.27, 2.09]]}}, "density": {"method": "The volume that VASP's r²SCAN+rVV10 gave after the learned potential's quench.", "known_error": "It was 4% from the measured density (root mean square) in 45 oxide glasses and dense films.", "g_per_cm3": 3.67}, "thermal_conductivity": {"method": "Calculated by the harmonic theory of Allen and Feldman, in r²SCAN+rVV10 without spin, by our plane-wave PAW DFT code. That relaxed the cell's atoms again at its volume, to 0.003 eV/Å, and found its force constants by perturbation theory, at 500 eV and Γ. They were interpolated to 4×4×4 wavevectors, with the long-ranged forces of the Born charges. A mode's diffusivity sums its couplings to the others by the heat flux, and we gave that sum's delta function a Gaussian's standard deviation of 1.3 meV, which is four spacings of the lower half of the modes. The modes have Bose–Einstein statistics, and the structure is frozen at every temperature. Anharmonicity, the long free paths of sound waves, any electrons' heat and a film's interfaces are left out.", "known_error": "It usually reads low, and it failed its check on films. For about 55 bulk oxide glasses at room temperature, it gave a median 0.8 of the measured value, and 0.65 to 1.1 for eight in ten. About a quarter of those were measured as diffusivities, which we multiplied by our own heat capacities. For 19 oxide and nitride films the median was 0.8 too, but that range was 0.5 to 1.6, and it predicted the changes between one laboratory's films no better than assuming none. In–Zn and In–Ga–Zn oxides read 0.45 to 0.75, and no oxide of Hf or Zr could be checked. Other temperatures are nearly unchecked, and the cold values can be much lower still, as Si₃N₄'s was at 100 K.", "cautions": ["Some of these results are doubtful; see the notes after them."], "at_300_k_w_per_m_k": 0.906, "along_x_y_and_z_at_300_k_w_per_m_k": [0.937, 0.9, 0.882], "by_temperature_w_per_m_k": {"100 K": 0.425, "150 K": 0.609, "200 K": 0.741, "250 K": 0.837, "300 K": 0.906, "400 K": 0.997, "500 K": 1.05, "600 K": 1.08}, "notes_on_the_results": {"cautions": ["In this cell, some interpolated modes away from Γ are imaginary, and are left out."]}}, "dielectric_response": {"method": "Perturbation theory in r²SCAN+rVV10 by our DFT code, on a shifted 2×2×2 mesh, with the ions' part from the harmonic modes at Γ. One soft mode can dominate that part in a cell.", "known_error": "These weren't themselves checked against measurements. In 356 oxide cells both constants were a median 2% above those of a method in VASP, whose static constant erred by about 25% against measured oxides. That one was 1.6 to 1.8 times too high for five of nine films with much La or Zr, and only 0.4 to 0.6 of the four highest measured constants, those of Nb₂O₅, SrTa₂O₆, LaLuO₃ and a bismuth borate.", "electronic_dielectric_constant": 3.16, "static_dielectric_constant": 12.9, "mean_born_charges_e": {"Al": 2.75, "N": -2.25, "O": -1.97, "Si": 3.05, "Y": 3.65}}, "run_times": ["r²SCAN+rVV10 relaxation, perturbation theory with a field and Allen–Feldman sums in our DFT code (102 atoms): 426 s on 16 vCPUs (AMD EPYC)."]}